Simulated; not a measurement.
{"material": "amorphous Hf₆₅Ta₂₆Si₉ oxide", "family": "amorphous high-κ oxides", "design": {"base": "Hf", "second": "Ta", "second_percent": 26, "third": "Si", "third_percent": 9, "fourth": null, "fourth_percent": 0, "nitrogen": 0}, "nominal_atomic_percent": {"Hf": 20.77, "O": 68.05, "Si": 2.88, "Ta": 8.31}, "method": "One cell of this glass, which learned potentials quenched from the melt and DFT then relaxed. One cell's values scatter about the glass's. Springs kept the hot anions from pairing. So fast a quench leaves more disorder than a real glass has, and the composition may really crystallise or unmix. VASP then calculated the cells in r²SCAN+rVV10 at one k-point, without spin. A cell counts as relaxed if no force is over 0.15 eV/Å. A learned potential proposes how the ions follow a strain or a field, and directions in which it slides are pinned. That can leave one cell's modulus a fifth too high. The moduli are Voigt's averages, an upper bound. Neighbours are counted within 1.32 times the cation's usual distance to its three nearest anions, and their means are over the cations. The mean bond length averages each kind of bond's median. The formation energy is from the elements' crystals and molecules, whose runs had their own cutoff and k-meshes, with no correction. The electrons' responses are plain r²SCAN's. The spectrum is of independent electrons on a finer mesh, with the empty bands raised by HSE06's shift. Tauc's line is fitted where α is 30,000 to 200,000 per cm, and no gap is given where it ends well below the cells' lowest transitions. The index is at 633 nm, from ε∞ in a finite field, with that spectrum's dispersion.", "check_against_measurements": {"summary": "Against measurements on dense films and bulk glasses of oxides and oxynitrides, this method's mean error, and its root-mean-square error in a change, were: density 1% low and 5% (45 cases); Young's modulus 18% low and 21% (29 cases); index 1% high and 3% (34 cases); dielectric constant κ 3% low and 37% (76 cases); Tauc gap 13% low and 23% (31 cases, and 1 with no value). Over amorphous materials of all sorts, they were 1% high and 2% for 50 bond lengths, and 1% high and 13% for 53 coordination numbers. No formation energy or thermal conductivity was compared.", "properties": {"density": {"bar": "met", "least_change_taken_as_resolved": "12%"}, "Young's modulus": {"bar": "missed, with an error in a change of 21% (23% among films), against a bar of 11% and 64% for predicting no change", "least_change_taken_as_resolved": "26%"}, "refractive index": {"bar": "missed, with an error in a change of 4.1% among films, against a bar of 3.5% and 19% for predicting no change", "least_change_taken_as_resolved": "7%"}, "dielectric constant κ": {"bar": "missed, with an error in a change of 37% (45% among films), against a bar of 15% and 90% for predicting no change", "least_change_taken_as_resolved": "57%"}, "Tauc gap": {"bar": "missed, with an error in a change of 23%, against a bar of 9% and 39% for predicting no change", "least_change_taken_as_resolved": "26%"}, "mean bond length": {"bar": "missed, with an error in a change of 2.7% among films, against a bar of 2% and 22% for predicting no change", "least_change_taken_as_resolved": "4%"}, "mean coordination number": {"bar": "missed, with an error in a change of 13% (15% among films), against a bar of 10% and 69% for predicting no change", "least_change_taken_as_resolved": "17%"}}}, "atoms_in_the_cell": {"Hf": 20, "O": 66, "Si": 3, "Ta": 8}, "density_g_per_cm3": 8.241, "youngs_modulus_gpa": 107.354, "mean_coordination": 5.968, "mean_bond_length_angstrom": 2.046, "formation_energy_ev_per_atom": -3.428, "static_dielectric_constant": 15.581, "refractive_index": 2.028, "tauc_gap_ev": 5.025, "bulk_modulus_gpa": 84.539, "shear_modulus_gpa": 41.663, "electronic_dielectric_constant": 3.985, "hse06_gap_between_levels_at_gamma_ev": 4.981, "failures": [], "structure_from_the_learned_potential": {"cubic_cell_side_angstrom": 10.802, "positions_angstrom": {"Hf": [[8.047, 4.472, 9.53], [8.794, 7.782, 10.402], [4.743, 8.289, 5.845], [0.824, 9.625, 10.148], [9.044, 2.318, 6.613], [2.891, 5.242, 0.979], [5.519, 7.923, 9.37], [8.125, 0.112, 9.072], [6.2, 10.447, 0.946], [6.308, 6.134, 1.167], [4.958, 5.27, 7.262], [9.722, 5.581, 6.675], [2.462, 2.324, 10.283], [0.645, 8.145, 2.5], [3.838, 8.376, 1.546], [0.849, 8.761, 6.435], [5.734, 2.694, 10.2], [7.449, 8.46, 3.127], [0.958, 1.159, 7.471], [10.204, 5.021, 1.421]], "O": [[3.811, 9.843, 5.138], [9.295, 4.116, 7.93], [6.986, 6.637, 10.044], [4.712, 3.515, 6.422], [6.271, 4.519, 8.535], [4.1, 2.032, 9.072], [2.786, 7.714, 6.546], [5.909, 8.355, 1.704], [9.547, 3.241, 0.444], [8.699, 6.916, 8.034], [0.594, 6.745, 7.363], [2.779, 5.221, 7.012], [4.61, 5.359, 2.254], [7.148, 9.158, 10.182], [9.909, 1.318, 2.823], [2.785, 1.196, 4.237], [1.917, 5.381, 9.941], [8.242, 6.35, 5.432], [6.107, 7.316, 7.372], [6.412, 3.532, 4.469], [5.164, 1.225, 5.29], [0.404, 5.138, 5.343], [9.599, 9.474, 9.509], [1.232, 2.558, 8.832], [8.165, 0.49, 0.387], [2.005, 8.091, 9.502], [8.624, 4.481, 2.646], [6.011, 0.541, 9.294], [10.575, 8.339, 0.65], [9.47, 9.08, 3.449], [0.569, 10.565, 5.592], [0.188, 0.698, 0.098], [7.218, 10.305, 2.631], [7.046, 2.269, 6.737], [4.13, 6.53, 8.658], [4.282, 10.326, 2.243], [2.526, 0.251, 9.775], [2.297, 1.677, 1.429], [5.567, 1.515, 0.916], [6.496, 6.237, 3.366], [0.944, 10.24, 3.139], [4.553, 9.503, 10.419], [10.527, 6.449, 2.685], [4.535, 6.873, 0.245], [8.119, 7.285, 1.516], [9.688, 8.511, 6.126], [3.074, 5.393, 4.103], [4.245, 7.71, 3.635], [6.71, 4.317, 0.411], [2.115, 9.505, 1.206], [1.224, 7.732, 4.59], [5.035, 6.163, 5.397], [1.252, 4.274, 1.429], [8.81, 0.761, 5.257], [0.194, 2.308, 6.149], [7.662, 2.477, 9.51], [3.085, 0.734, 7.003], [6.732, 8.566, 5.098], [8.921, 3.991, 5.396], [9.486, 5.779, 10.484], [2.29, 7.048, 1.813], [4.663, 9.333, 7.779], [3.868, 3.731, 0.051], [9.651, 1.037, 8.083], [7.581, 9.712, 7.545], [0.932, 9.931, 8.062]], "Si": [[4.605, 6.1, 3.755], [5.842, 2.608, 5.755], [3.689, 0.603, 5.462]], "Ta": [[9.612, 1.493, 0.989], [4.207, 0.045, 8.848], [1.958, 6.071, 5.417], [10.047, 10.735, 4.201], [7.741, 4.838, 4.195], [2.208, 6.517, 8.549], [2.578, 0.301, 2.552], [7.918, 8.122, 6.688]]}}, "structure_relaxed_by_dft": {"cubic_cell_side_angstrom": 10.745, "positions_angstrom": {"Hf": [[8.078, 4.406, 9.527], [8.751, 7.754, 10.317], [4.7, 8.239, 5.795], [0.825, 9.597, 10.101], [9.006, 2.324, 6.567], [2.879, 5.196, 1.032], [5.477, 7.872, 9.317], [8.076, 0.147, 9.017], [6.168, 10.399, 0.951], [6.292, 6.097, 1.148], [4.943, 5.19, 7.247], [9.668, 5.587, 6.647], [2.42, 2.349, 10.224], [0.637, 8.124, 2.506], [3.814, 8.341, 1.518], [0.864, 8.711, 6.392], [5.702, 2.694, 10.125], [7.415, 8.399, 3.112], [0.952, 1.161, 7.399], [10.146, 5.038, 1.426]], "O": [[3.692, 9.769, 5.093], [9.264, 4.101, 7.889], [6.945, 6.593, 9.979], [4.663, 3.452, 6.372], [6.238, 4.42, 8.535], [4.054, 2.039, 9.017], [2.78, 7.631, 6.535], [5.888, 8.298, 1.683], [9.468, 3.304, 0.371], [8.656, 6.918, 8.019], [0.586, 6.724, 7.36], [2.758, 5.16, 6.993], [4.63, 5.298, 2.244], [7.098, 9.111, 10.11], [9.838, 1.355, 2.783], [2.774, 1.252, 4.23], [1.896, 5.33, 9.934], [8.168, 6.331, 5.411], [6.072, 7.256, 7.328], [6.376, 3.483, 4.435], [5.171, 1.144, 5.262], [0.397, 5.13, 5.32], [9.558, 9.453, 9.449], [1.21, 2.571, 8.752], [8.127, 0.456, 0.4], [2.034, 8.052, 9.486], [8.58, 4.436, 2.624], [5.966, 0.545, 9.247], [10.528, 8.294, 0.642], [9.427, 9.024, 3.427], [0.543, 10.508, 5.567], [0.171, 0.742, 0.081], [7.191, 10.251, 2.639], [7.01, 2.252, 6.723], [4.117, 6.451, 8.629], [4.276, 10.276, 2.233], [2.498, 0.274, 9.753], [2.297, 1.7, 1.425], [5.552, 1.525, 0.917], [6.478, 6.23, 3.35], [0.934, 10.22, 3.127], [4.512, 9.449, 10.365], [10.466, 6.431, 2.727], [4.499, 6.82, 0.251], [8.097, 7.224, 1.502], [9.644, 8.436, 6.084], [3.056, 5.318, 4.035], [4.229, 7.655, 3.628], [6.709, 4.271, 0.419], [2.098, 9.476, 1.212], [1.265, 7.7, 4.564], [5.009, 6.094, 5.377], [1.225, 4.228, 1.446], [8.723, 0.764, 5.217], [0.191, 2.292, 6.046], [7.672, 2.394, 9.464], [3.08, 0.739, 6.97], [6.673, 8.542, 5.07], [8.873, 4.001, 5.382], [9.464, 5.776, 10.412], [2.276, 7.012, 1.814], [4.637, 9.282, 7.722], [3.862, 3.723, 0.053], [9.622, 1.031, 8.013], [7.52, 9.701, 7.485], [0.966, 9.878, 8.023]], "Si": [[4.597, 6.042, 3.736], [5.814, 2.553, 5.717], [3.663, 0.594, 5.425]], "Ta": [[9.529, 1.546, 0.955], [4.16, 0.052, 8.801], [1.98, 6.014, 5.382], [9.975, 10.706, 4.158], [7.688, 4.81, 4.17], [2.191, 6.464, 8.533], [2.579, 0.328, 2.55], [7.86, 8.097, 6.653]]}}, "run_times": ["melt and quench on the learned potential PET-MAD-S 1.6 (with VASP's single points, to correct its pressure), 6 runs (97 to 100 atoms): 5,859 to 12,760 s each on 4 vCPUs (AMD EPYC).", "r²SCAN+rVV10 relaxation in VASP, 6 runs (97 to 100 atoms): 338 to 786 s each on 16 vCPUs (AMD EPYC, Intel Xeon).", "r²SCAN response to a field in VASP, 4 runs (97 to 100 atoms): 1,184 to 1,733 s each on 16 vCPUs (AMD EPYC, Intel Xeon).", "r²SCAN+rVV10 force constants in VASP, 4 runs (97 to 100 atoms): 694 to 734 s each on 16 vCPUs (AMD EPYC).", "r²SCAN+rVV10 elastic constants in VASP, 6 runs (97 to 100 atoms): 855 to 2,140 s each on 16 vCPUs (AMD EPYC, Intel Xeon).", "HSE06 levels in VASP, 4 runs (97 to 100 atoms): 276 to 430 s each on 16 vCPUs (AMD EPYC, Intel Xeon).", "r²SCAN optical spectrum in VASP, 4 runs (97 to 100 atoms): 651 to 846 s each on 16 vCPUs (AMD EPYC).", "r²SCAN response to a field in VASP (again, by damped steps, as the Born charges had missed their sum rule) (100 atoms): 3,059 s on 16 vCPUs (AMD EPYC)."]}